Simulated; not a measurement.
{"formula": "V2CoNiIr2Al2", "space_group": "P-4m2", "property": "electric field gradients and quadrupole couplings", "method": {"name": "r²SCAN", "program": "our DFT code", "known_error": "These runs use our DFT code's usual PAW data, as the ground state did."}, "notes": ["The gradients are for atoms at rest. Vzz is the tensor's principal value of largest size. A coupling is the size of eQVzz/h, for the isotope's tabulated quadrupole moment Q (Stone, IAEA, INDC(NDS)-0833, 2021). A site's number counts its element's sites in the structure's order.", "Spin–orbit coupling is left out, which can move the gradients at and beside Ir. In our tests it moved some heavy elements' by next to nothing, and Bi's in Bi₂Se₃ by over half.", "The gradients are those of the magnetic state, whose order, uneven filling of the orbitals or slight distortion can give a site a gradient or an asymmetry that the structure's symmetry forbids. Where it makes a site's atoms differ, the largest is given. An NQR line leaves out the hyperfine field of that order, which would split it.", "The remaining notes are on the crystal's structure and ground state.", "r²SCAN puts the magnetic metals Cr, Fe and Co too low in energy beside many of their compounds, so one that has been made can seem unstable, most of all where that element is among its competing phases.", "r²SCAN can give a metal moments that are too large, or that the real one lacks, and can choose the wrong order."], "caution": "Some of these results are doubtful; see the notes after them.", "structure": {"cell": {"a": 4.142, "c": 6.044}, "sites": [["V", "2g", 0, 0.5, 0.2455], ["Co", "1a", 0, 0, 0], ["Ni", "1c", 0.5, 0.5, 0.5], ["Ir", "1b", 0.5, 0.5, 0], ["Ir", "1d", 0, 0, 0.5], ["Al", "2g", 0, 0.5, 0.7499]], "relaxed_in": "r²SCAN", "starting_structure": "a calculated one from the Open Quantum Materials Database"}, "values": {"sites": {"V": {"Vzz_1e21_V_per_m2": 0.65, "asymmetry": 0.53, "isotope": "51V", "quadrupole_coupling_size_MHz": 0.822, "highest_NQR_line_MHz": 0.171}, "Co": {"Vzz_1e21_V_per_m2": 1.22, "asymmetry": 0.0, "isotope": "59Co", "quadrupole_coupling_size_MHz": 12.4, "highest_NQR_line_MHz": 2.66}, "Ni": {"Vzz_1e21_V_per_m2": -4.87, "asymmetry": 0.0, "isotope": "61Ni", "quadrupole_coupling_size_MHz": 19.1, "highest_NQR_line_MHz": 9.55}, "Ir1": {"Vzz_1e21_V_per_m2": 7.08, "asymmetry": 0.0, "Vzz_axis": "along c", "isotope": "191Ir", "quadrupole_coupling_size_MHz": 140, "highest_NQR_line_MHz": 69.9}, "Ir2": {"Vzz_1e21_V_per_m2": -5.54, "asymmetry": 0.0, "Vzz_axis": "along c", "isotope": "191Ir", "quadrupole_coupling_size_MHz": 109, "highest_NQR_line_MHz": 54.7}, "Al": {"Vzz_1e21_V_per_m2": -0.25, "asymmetry": 0.49, "isotope": "27Al", "quadrupole_coupling_size_MHz": 0.879, "highest_NQR_line_MHz": 0.253}}}, "ground_state": {"method": "r²SCAN", "program": "our DFT code", "energy_above_hull_meV_per_atom": 19, "magnetic_order": "ferromagnetic"}, "notes_on_the_results": {"notes": ["By Löwdin's projections in our DFT code, Ir1's d orbitals hold 8.05 electrons, and dxy + dx²−y² − (dxz + dyz)/2 − dz² is −0.03, with z along the axis of Vzz; Ir2's d orbitals hold 8.08 electrons, and dxy + dx²−y² − (dxz + dyz)/2 − dz² is +0.01, with z along the axis of Vzz. These counts move charge from anions to cations, so they compare only between sites with like neighbours, and to about 0.03 electron. A positive imbalance makes Vzz more positive, but uneven p orbitals, which aren't counted, often outweigh it.", "The gradient at Ir1 and Ir2 is less sure than the known error says.", "The gradient at Ni is less sure than the known error says. In our repeats of gradients over 0.3 × 10²¹ V/m² that passed our other checks, our DFT code's and VASP's sizes differed by over a quarter at 17 of 48 sites of Ni, against 4% of the sites of most other elements.", "At V, Co, Ni and Al, a coarser mesh of k-points may change the gradient by up to a quarter, or by 0.04 × 10²¹ V/m² where it is small."]}, "run_times": {"this_property": ["Our DFT code, r²SCAN single point with electric field gradients (8 atoms, 3,872 k-points, spin-polarised): 2.5 min on 16 vCPUs (Intel Xeon).", "Our DFT code, r²SCAN single point with electric field gradients on a coarser k-mesh as a check (8 atoms, 1,694 k-points, spin-polarised): 2.9 min on 4 vCPUs (Intel Xeon).", "Our DFT code, r²SCAN single point (8 atoms, 864 k-points, spin-polarised): 2.0 min on 4 vCPUs (AMD EPYC).", "Together these used 60 vCPU-minutes."]}}